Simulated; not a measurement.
{"formula": "MoPt6Al", "space_group": "P4/mmm", "property": "magnetocrystalline anisotropy and orbital moments", "method": {"name": "r²SCAN with spin–orbit coupling, in the projected form, by second variation, summed by tetrahedra", "program": "dft", "known_error": "On 20 ferromagnetic metals in our tests, given their measured structures and orders, it had the measured easy direction for 16 and the anisotropy constant within a factor of two for 10, but another order can reverse its sign. r²SCAN has no unique form for spins that can tilt. On 60 random magnets with small cells, in the DFT code but with smearing, older PAW data and coarser k-meshes, the spin–orbit part in its multicollinear form, which we trust less, differed from the projected form's by a median of 21%, and had the other sign for 6. In the projected form, second variation came within 10% of self-consistent runs for 56 of the 58 of those that had both."}, "notes": ["With so heavy an element, second variation can be a third off a self-consistent result.", "The anisotropy is for 0 K, and includes the dipolar energy. We haven't tested the orbital moments against measurements.", "An element's sites are numbered as they come in the structure.", "The remaining notes are on the crystal's structure and ground state.", "r²SCAN can give a metal moments that are too large, or that the real one lacks, and can choose the wrong order."], "values": {"anisotropy_constant_MJ_per_m3": -0.42, "anisotropy_energy_meV_per_magnetic_atom": -0.31, "easy_plane_at_right_angles_to": "c", "direction_is_clear_of_the_k_point_error": true, "spin_magnetisation_T": 0.12, "orbital_moments_μB": {"spins along c": {"Mo": 0.01, "Pt1": -0.017, "Pt2": -0.011, "Pt3": -0.007}, "spins along [110]": {"Mo": 0.018, "Pt1": -0.014, "Pt2": -0.007, "Pt3": -0.004}}}, "structure": {"cell": {"a": 3.915, "c": 7.856}, "sites": [["Mo", "1a", 0, 0, 0], ["Pt", "1c", 0.5, 0.5, 0], ["Pt", "1d", 0.5, 0.5, 0.5], ["Pt", "4i", 0, 0.5, 0.2488], ["Al", "1b", 0, 0, 0.5]], "relaxed_in": "r²SCAN", "starting_structure": "a calculated one from the Alexandria database"}, "ground_state": {"method": "r²SCAN", "program": "dft", "energy_above_hull_meV_per_atom": 56, "magnetic_order": "ferromagnetic"}, "notes_on_the_results": {"notes": ["Spin–orbit coupling is added to the collinear state by second variation. In r²SCAN the spin moments within atomic spheres are Mo 0.93, Pt1 0.04 μB.", "The spins lie in the plane at right angles to c. Along c they cost 0.315 meV per magnetic atom more, so K = −0.42 MJ/m³, to within about 0.15 from the k-points and how they are summed.", "In meV per magnetic atom, the energy along [110] less that along c is made of −0.53 from spin–orbit coupling in second variation with smearing, +0.22 from removing the smearing and +0.00 from the dipolar fields between the atoms (without a sample's shape). Half the change in each element's spin–orbit energy is Mo +0.17, Pt −0.90, Al +0.00. That splits what two elements cause together equally between them, and would add up to the first part if second order were exact. Here the shares add up to −0.73, which is far from it, so they are at best a rough guide to which element causes the anisotropy.", "Orbital moments are means over a site's atoms, projected on orthogonalised (Löwdin) atomic orbitals, in second variation, and positive where parallel to the atom's spin.", "The anisotropy field 2|K|/M would be 9.0 T, but no field, magnetic hardness or energy product is given as a value where μ₀M is under 0.2 T.", "The dipolar part is summed over the spin density of the run without spin–orbit coupling. It leaves out each atom's field on itself, taking an atom to be all the points that lie nearest to it. With touching spheres as the atoms, it would be −0.003 meV per magnetic atom, in place of −0.004.", "In its projected form, r²SCAN sees the spin density only along the direction that is being tested, so a tilt of the spins away from that direction has no exchange field.", "The finest k-mesh has 11,664 points. The directions' energies are summed on it by tetrahedra, which have no smearing but converge more slowly with the k-mesh. The density, the spin and orbital moments and the elements' shares have a Gaussian smearing of 0.1 eV. The PAW data and the cutoff, of 627 eV, are the defaults of the DFT code."]}, "run_times": {"this_property": ["r²SCAN single point (8 atoms, 432 k-points, spin-polarised): 42 s on 4 vCPUs (Intel Xeon).", "NumPy and SciPy, dipolar sum over the spin density: 5 s on 4 vCPUs (Intel Xeon).", "r²SCAN single point with force-theorem magnetic anisotropy, continued from the converged state, 2 runs (8 atoms, 432 k-points, spin-polarised): 3.6 min (3,456-point k-mesh for the non-self-consistent bands) and 8.5 min (11,664-point k-mesh for the non-self-consistent bands) on 4 vCPUs (Intel Xeon).", "Together these used 52 vCPU-minutes."]}}